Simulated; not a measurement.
{"formula": "C8H12CdCl2N6O6", "space_group": "P-1", "property": "band gap under pressure", "method": {"name": "r²SCAN+rVV10, from cells of slightly less and more volume with the shape and atoms relaxed, at 0 K", "program": "dft", "known_error": "In our tests of r²SCAN on nine mostly stiff crystals without moments, the gap's dE/d ln V was on average 1.0 eV from the measured one and its dE/dP 7 meV per GPa, though a soft crystal's error per GPa can be many times that."}, "notes": ["Its molecules, chains or layers are only weakly bound to one another, so the modulus, and any slope per GPa, is rough.", "The remaining notes are on the crystal's structure and ground state.", "The gap in r²SCAN+rVV10 is typically 20 to 30% too narrow, by our tests."], "caution": "Some of these results are doubtful; see the notes after them.", "structure": {"cell": {"a": 7.208, "b": 9.765, "c": 10.818, "alpha": 81.65, "beta": 81.91, "gamma": 77.16}, "sites": [["Cd", "1a", 0, 0, 0], ["Cd", "1d", 0.5, 0, 0], ["C", "2i", 0.0213, 0.313, 0.8537], ["C", "2i", 0.0977, 0.5392, 0.7306], ["C", "2i", 0.1136, 0.1672, 0.7174], ["C", "2i", 0.1469, 0.2998, 0.6583], ["C", "2i", 0.1663, 0.0568, 0.6467], ["C", "2i", 0.2707, 0.2178, 0.4772], ["C", "2i", 0.3018, 0.5583, 0.7263], ["C", "2i", 0.3841, 0.5227, 0.8491], ["O", "2i", 0.1561, 0.7985, 0.5184], ["O", "2i", 0.2894, 0.6749, 0.3657], ["O", "2i", 0.2905, 0.4965, 0.9505], ["O", "2i", 0.3808, 0.868, 0.3849], ["O", "2i", 0.4318, 0.4756, 0.1621], ["O", "2i", 0.4669, 0.194, 0.8457], ["N", "2i", 0.0334, 0.1801, 0.8398], ["N", "2i", 0.0858, 0.3905, 0.7472], ["N", "2i", 0.2215, 0.3293, 0.5417], ["N", "2i", 0.2462, 0.0855, 0.5282], ["N", "2i", 0.2733, 0.7773, 0.4238], ["N", "2i", 0.3531, 0.2322, 0.3586], ["H", "2i", 0.0325, 0.6404, 0.0602], ["H", "2i", 0.0046, 0.5897, 0.8069], ["H", "2i", 0.0442, 0.5868, 0.6415], ["H", "2i", 0.1497, 0.9493, 0.6764], ["H", "2i", 0.2909, 0.0023, 0.4729], ["H", "2i", 0.3046, 0.6698, 0.6958], ["H", "2i", 0.3535, 0.3317, 0.3167], ["H", "2i", 0.5551, 0.2448, 0.8689], ["H", "2i", 0.3517, 0.1604, 0.3], ["H", "2i", 0.3985, 0.4985, 0.6564], ["H", "2i", 0.3843, 0.4836, 0.077], ["H", "2i", 0.5226, 0.1691, 0.7608], ["Cl", "2i", 0.1866, 0.1143, 0.1359], ["Cl", "2i", 0.3202, 0.8449, 0.905]], "relaxed_in": "r²SCAN+rVV10", "starting_structure": "a measured one from the Crystallography Open Database"}, "values": {"gap_slope_with_pressure_meV_per_GPa": -16.6, "gap_slope_with_log_volume_eV": 0.29, "least_direct_gap_slope_with_log_volume_eV": 0.09, "hydrostatic_bulk_modulus_GPa": 17.4}, "ground_state": {"method": "r²SCAN+rVV10", "program": "dft", "energy_above_hull_meV_per_atom": 246, "band_gap_eV": 3.16, "magnetic_order": "none"}, "notes_on_the_results": {"notes": ["With 2% less and more volume (steps of 0.02 in ln V), and the shape and atoms relaxed, the pressure changes by +0.38 and −0.32 GPa, which is a bulk modulus of 17.4 GPa. Each 1% of volume changes a by 0.38%, b by 0.29% and c by 0.20%, and the angles too.", "The r²SCAN+rVV10 gap changes by −6 meV when squeezed and by +6 meV when stretched, so dE/d ln V is 0.29 eV and dE/dP is −16.6 meV per GPa.", "The least direct gap changes by −2 meV when squeezed and by +2 meV when stretched, so its dE/d ln V is 0.09 eV and its dE/dP is −5.0 meV per GPa.", "A slope of under 1 eV in the volume is within the method's error, so even its sign is unsure."]}, "run_times": {"this_property": ["r²SCAN+rVV10 relaxation in a fixed cell, 11 runs (70 atoms, 60 k-points): from 49 s (4 steps) to 8.9 min (10 steps) on 16 vCPUs, summing to 32 min.", "r²SCAN+rVV10 single point with band energies, 3 runs (70 atoms, 18 k-points, bands at 67 k-points): 27 to 37 s each on 16 vCPUs (AMD EPYC), summing to 91 s.", "Together these used 8.8 vCPU-hours."]}}